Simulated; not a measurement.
{"formula": "MnCo", "space_group": "Pm-3m", "property": "magnetocrystalline anisotropy and orbital moments", "method": {"name": "r²SCAN with spin–orbit coupling, by second variation with a local stand-in for r²SCAN's exchange–correlation kernel in the spins' response", "program": "dft", "known_error": "We haven't tested its orbital moments against measurements."}, "notes": ["These values belong to the calculated collinear order, which may well not be the real one, and another order would have others.", "Orbital moments are means over a site's atoms, within atomic spheres, in second variation, and positive where parallel to the atom's spin.", "The finest k-mesh has 1,458 points, with 27 empty bands and a smearing of 0.1 eV.", "The remaining notes are on the crystal's structure and ground state.", "r²SCAN puts the magnetic metals Cr, Fe and Co too low in energy beside many of their compounds, so one that has been made can seem unstable, most of all where that element is among its competing phases.", "r²SCAN can give a metal moments that are too large, or that the real one lacks, and can choose the wrong order.", "r²SCAN's large moments on Mn made several metals' volumes over 5% too large in our tests."], "values": {"anisotropy_constant_MJ_per_m3": null, "spin_magnetisation_T": 2.06, "orbital_moments_μB": {"spins along a": {"Mn": 0.009, "Co": 0.023}}}, "structure": {"cell": {"a": 2.841}, "sites": [["Mn", "1a", 0, 0, 0], ["Co", "1b", 0.5, 0.5, 0.5]], "relaxed_in": "r²SCAN", "starting_structure": "a calculated one from the Materials Project"}, "ground_state": {"method": "r²SCAN", "program": "dft", "energy_above_hull_meV_per_atom": 71, "magnetic_order": "ferromagnetic"}, "notes_on_the_results": {"notes": ["Spin–orbit coupling is added to the collinear state by second variation. In r²SCAN the spin moments within atomic spheres are Mn 3.02, Co 1.15 μB.", "The crystal and its order are cubic, so to second order in the coupling no direction is favoured. The fourth-order constant that is left isn't calculated. In a metal it is usually some hundredths of a MJ/m³, but can be much more where an atom has a large orbital moment."]}, "run_times": {"this_property": ["r²SCAN single point with force-theorem magnetic anisotropy (2 atoms, 1,458 k-points, spin-polarised): 7 s on 4 vCPUs (AMD EPYC)."]}}